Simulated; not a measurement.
{"formula": "KNpGeO5", "space_group": "C2/c", "property": "magnetic ground state among collinear orders", "method": {"name": "r²SCAN+U (U = 1 eV on Np)", "program": "dft", "known_error": "Our tests don't give its error for the magnetic order of a compound of Np or Pu, and it can choose the wrong order, or give one to a crystal that really has none."}, "notes": ["The moments are spins alone, and a site's is that within a sphere whose radius is about 0.4 of its atom's shortest bond.", "The values with spin–orbit coupling rest on a further run, with no atom moved and the spins started along c. All the others leave it out. A small change in an actinide's spin doesn't show that the coupling matters little.", "The moments on neptunium are the spins alone, without the orbital moment, which opposes the spin and is usually as large or larger. The real moments on neptunium, and their order, may be quite different, or they may vanish.", "With spin–orbit coupling a gap in r²SCAN+U is usually too narrow, so it needn't be nearer the real one than the gap without."], "caution": "Some of these results are doubtful; see the notes after them.", "structure": {"cell": {"a": 7.264, "b": 9.682, "c": 7.875, "beta": 114.77}, "sites": [["K", "4e", 0, 0.3342, 0.25], ["Np", "4a", 0, 0, 0], ["Ge", "4e", 0, 0.6872, 0.25], ["O", "4e", 0, 0.0658, 0.25], ["O", "8f", 0.0898, 0.2088, 0.6174], ["O", "8f", 0.1924, 0.4245, 0.899]], "relaxed_in": "r²SCAN+U (U = 1 eV on Np)", "starting_structure": "a calculated one from the Alexandria database"}, "values": {"magnetic_order": "antiferromagnetic", "kind_of_order_is_decided_in_this_method": true, "net_moment_μB_per_formula_unit": 0.0, "site_moments_μB": {"Np": [1.82, -1.82]}, "with_spin_orbit": {"sizes_of_spin_moments_μB": {"Np": 1.7}}, "without_it_on_the_same_k_points": {"sizes_of_spin_moments_μB": {"Np": 1.82}}, "list_of_orders": [{"order": "the ground state's order (spins opposed in all of the Np–Np pairs at 3.94 Å and half at 6.05 Å)", "energy_meV_per_magnetic_atom": -14.0}, {"order": "spins opposed in all of the Np–Np pairs at 3.94 Å and none at 6.05 Å", "energy_meV_per_magnetic_atom": -13.7}, {"order": "spins opposed in all of the Np–Np pairs at 3.94 Å and all at 6.05 Å", "energy_meV_per_magnetic_atom": -13.4}, {"order": "spins opposed in half of the Np–Np pairs at 3.94 Å and none at 6.05 Å", "energy_meV_per_magnetic_atom": -6.4}, {"order": "parallel spins", "energy_meV_per_magnetic_atom": 0}]}, "ground_state": {"method": "r²SCAN+U", "program": "dft", "energy_above_hull_meV_per_atom": 47}, "notes_on_the_results": {"notes": ["By their coarse meshes of k-points, the list's energies can be several meV off.", "Spins are opposed in all of the Np–Np pairs at 3.94 Å. The spins form alternating (1 1 −2) layers, 3.6 Å apart. The pairs that O bridges at over 140° are Np–O–Np at 3.94 Å (144°), all opposed.", "This is the lowest state found from nine collinear starts. The list's distances and energies, per Np, are from rougher runs with fewer k-points, on the structure relaxed from parallel spins. With the full k-points, and relaxed only where that promised a gain, this state lies 14.0 meV per Np below parallel spins. Relaxing this order promised next to no gain, so its structure is the one to which the parallel start relaxed. The list leaves out further states, from −5.8 up.", "The electrons with a U may settle in several states, and this is the lowest that a search found in this cell.", "The ground state's band edges weren't searched for again with spin–orbit coupling, so its gap with that may be too wide."]}}